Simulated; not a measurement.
{"formula": "Nb2PS10", "space_group": "P2_12_12", "property": "point defect", "of": {"defect": "Nb vacancy", "site": ["Nb", "4c", 0.2093, 0.748, 0.4314]}, "method": {"name": "r²SCAN+rVV10 supercell at one k-point, searched from several starting structures in PBEsol, corrected for its size, and set against HSE06's band edges", "program": "VASP 6.6.1, with our DFT code for the band edges and the permittivity, and pydefect 0.10.1 for the correction", "known_error": "This sort of defect wasn't checked systematically, but donors' levels deeper than 0.1 eV were 0.4 eV from measured ones on average, and anion vacancies' 0.6 eV; formation energies were 0.5 eV off for Schottky and Frenkel pairs, nearly all in halides, and a like calculation of neutral oxygen vacancies was 0.8 eV off."}, "notes": ["Charges from +3 to −3 were calculated, in a supercell of 104 atoms whose images lie 14.4 Å apart. There, at one mean-value k-point, away from Γ, VASP relaxed 19 defect structures with PBEsol, and then, with r²SCAN+rVV10, the best at each charge that the defect held. A relaxation stops, often at its first step in the second functional, once it is predicted to gain under 4 meV more in the first or 8 meV in the second, and that gain is counted. One that runs out of steps may have up to 50 meV left. The size correction (after Kumagai and Oba) uses a static permittivity of 4.8 to 7.5 by axis. Of two sites it is on the one that is lowest at a charge of +1, by 0.06 eV in PBEsol. Its other charges were started only there, and on another site its levels may differ.", "The remaining notes are on the crystal's structure and ground state.", "The gap in r²SCAN+rVV10 is typically 20 to 30% too narrow, by our tests."], "values": {"host_band_gap_eV": 2.36, "stable_charges": [0, -1, -2], "further_charges_may_be_stable": true, "transition_levels": [{"charges": "0/-1", "above_valence_band_eV": 0.76, "below_conduction_band_eV": 1.6}, {"charges": "-1/-2", "above_valence_band_eV": 1.77, "below_conduction_band_eV": 0.59}], "formation_energy_with_fermi_level_at_valence_band_top_eV": {"+1": 2.16, "0": 1.73, "-1": 2.5, "-2": 4.27, "-3": 6.9}, "formation_energy_with_fermi_level_in_mid_gap_eV": 1.32, "growth_for_these_energies": {"favours_the_defect": "most", "chemical_potentials_from_elements_at_0_K_eV": {"Nb": -4.01}, "in_equilibrium_with": ["solid Nb₄P₂S₂₁ from the Materials Project", "solid NbP₂S₈ from the Materials Project"]}, "opposite_growth": {"chemical_potentials_from_elements_at_0_K_eV": {"Nb": -3.52}, "in_equilibrium_with": ["solid NbS₃ from the Materials Project", "solid NbP₂S₈ from the Materials Project"], "adds_to_formation_energy_eV": 0.49}, "unpaired_electrons": {"0": 1, "-1": 2, "-2": 1}, "capture_of_a_carrier": {"charge_before": 0, "captures": "electron", "zero_phonon_line_eV": 1.6, "relaxation_energy_eV": 0.63, "mean_phonon_energy_meV": 15, "huang_rhys_factor": 41.0, "classical_barrier_to_nonradiative_capture_eV": 0.37, "emission_peak_if_radiative_eV": 0.96, "emission_width_at_300_K_eV": 0.43}}, "structure": {"cell": {"a": 12.991, "b": 13.84, "c": 7.195}, "sites": [["Nb", "4c", 0.0827, 0.2457, 0.4394], ["Nb", "4c", 0.2093, 0.748, 0.4314], ["P", "4c", 0.0571, 0.6539, 0.1226], ["S", "4c", 0.0601, 0.6187, 0.3997], ["S", "4c", 0.0663, 0.8128, 0.6464], ["S", "4c", 0.0655, 0.8765, 0.3901], ["S", "4c", 0.0716, 0.5327, 0.9455], ["S", "4c", 0.0736, 0.2718, 0.0804], ["S", "4c", 0.1508, 0.357, 0.6815], ["S", "4c", 0.1704, 0.1074, 0.596], ["S", "4c", 0.1902, 0.7238, 0.0713], ["S", "4c", 0.2001, 0.3869, 0.4196], ["S", "4c", 0.2211, 0.1325, 0.3328]], "relaxed_in": "r²SCAN+rVV10", "starting_structure": "a measured one from the Crystallography Open Database"}, "ground_state": {"method": "r²SCAN+rVV10", "program": "our DFT code", "energy_above_hull_meV_per_atom": 0, "magnetic_order": "none"}, "notes_on_the_results": {"notes": ["Aligned by the mean electrostatic potential, HSE06's valence-band top lies 0.38 eV below r²SCAN+rVV10's, and its conduction-band bottom 0.32 eV above r²SCAN+rVV10's, whose gap is 1.65 eV with the supercell's settings. Unless it is said below, a deep level stays put while those edges move, so its depth changes by that edge's shift.", "No positive state was found to be stable in the gap (though the crossing (+1/0) lies only 0.43 eV inside the valence band).", "At a charge of 0, with one unpaired electron and 71% of the atoms' spin on two S, its 8 nearest S (at first 2.50 to 2.65 Å away) move by up to 0.4 Å outwards and 0.5 Å inwards, and its nearest Nb (at first 2.86 Å away) moves about 0.35 Å outwards. At a charge of −1, with two unpaired electrons and 83% of the atoms' spin on six S, its 8 nearest S (at first 2.50 to 2.65 Å away) move by up to 0.5 Å outwards and 0.3 Å inwards, and its nearest Nb (at first 2.86 Å away) moves about 0.05 Å outwards. At a charge of −2, with one unpaired electron and 64% of the atoms' spin on two S, its 8 nearest S (at first 2.50 to 2.65 Å away) move by up to 0.4 Å outwards and 0.4 Å inwards, and its nearest Nb (at first 2.86 Å away) moves about 0.05 Å inwards.", "At a charge of 0 the defect can capture an electron from the conduction-band bottom, which frees 1.60 eV. The atoms then move, by 6.1 amu^½ Å in mass-weighted distance, and give 0.63 eV to phonons, so the emission peaks at 0.96 eV. By the forces that set off that motion, the phonons' mean energy is 15 meV, and so the Huang–Rhys factor is 41. That makes the band 0.23 eV wide at half its height in the cold, and 0.43 eV at 300 K. The two states' parabolas cross 0.37 eV up, which is the classical barrier to capture without light. Any error in HSE06's gap passes into these energies. Stiff modes rule the phonons' mean energy, so the Huang–Rhys factor is a lower bound. The electron is taken from its band's edge, though by this method it first traps itself in this crystal, by 0.27 eV, which would lower the zero-phonon line by as much. In our tests in GaN, this method's emission peaks were 0.15 to 0.9 eV too low.", "Two or more of the vacancy's holes can bond the anions around it in many ways, and the search began from few of those. In our tests on cations' vacancies a wider one lowered some states by over 1 eV, and changed the stable charges of 25 of 38, mostly by adding a positive one low in the gap. So at the charges that hold that many holes the energy may be too high, and a stable charge or a level may be missing or wrong. The charge +1 would be stable if its energy weren't taken to move with the valence-band top from r²SCAN to HSE06. In our runs HSE06 gave about two thirds of such defects a positive charge, so any level near that band may be wrong, and +1 may be stable.", "With the Fermi level less than 0.22 eV below the conduction-band bottom its energy is below zero, so it would form until it had pushed the Fermi level back.", "At a charge of +1, where it isn't stable, the last carriers may be the band's own, which only so small a cell holds near the defect. The size correction reaches 2.4 eV, so the energy at a charge of −3 is less sure. Each charge's spin was chosen at a k-point that splits degenerate levels, and in PBEsol unless another came close there, so a higher one may be the true one."]}, "run_times": {"this_property": ["Our DFT code, r²SCAN single point (52 atoms, 8 k-points): 29 s on 4 vCPUs (Intel Xeon 6975P-C).", "Our DFT code, r²SCAN single point (52 atoms, 32 k-points): 21 s on 16 vCPUs (AMD EPYC).", "Our DFT code, r²SCAN single point with band energies, 2 runs (52 atoms, 8 k-points): 4 s (bands at 36 k-points) and 5 s (bands at 52 k-points) on one H100 GPU.", "Our DFT code, r²SCAN single point with band energies, 4 runs (52 atoms): from 34 s (16 k-points, bands at 4 k-points) to 1.9 min (8 k-points, bands at 8 k-points) on 4 vCPUs, summing to 4.8 min.", "Our DFT code, HSE06 single point with band energies (52 atoms, 4 k-points, bands at 3 k-points): 6.0 min on 32 vCPUs (AMD EPYC).", "Our DFT code, r²SCAN DFPT Γ-point phonons, permittivity and Born charges with their ground state (52 atoms, 16 k-points, further k-points of its own for the field's response): 8.5 min on 16 vCPUs (AMD EPYC).", "pydefect, finite-size charge corrections, 21 runs: 2 to 4 s each on 4 vCPUs, summing to 59 s.", "Its runs, timed or not, include those on the perfect crystal, and any on an element, but not those behind its hull of competing phases."]}}